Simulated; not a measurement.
{"formula": "CsLa2CuS4", "space_group": "Cmcm", "property": "effective masses", "method": {"name": "r²SCAN+rVV10 without spin–orbit coupling or phonons, as the bare bands' conductivity masses, averaged over each edge's carriers at 300 K", "program": "The DFT code and BoltzTraP2 26.3.1", "known_error": "We have no test on bands as narrow as its holes', whose masses depend strongly on the functional, and whose real carriers often hop as small polarons, while in our tests the electrons' masses of 12 semiconductors were 8% off HSE06's."}, "notes": ["A carrier's mass is the harmonic mean over directions.", "The distance to the next band is the least at one k-point, among the states within 0.1 eV of the edge.", "Coordinates of k are in the reciprocal axes of the conventional cell.", "The remaining notes are on the crystal's structure and ground state.", "r²SCAN+rVV10 puts Cu's and Ag's filled d levels too high, so such a compound's gap is typically 0.6 to 1.1 eV too narrow, and can close."], "structure": {"cell": {"a": 4.165, "b": 14.574, "c": 14.174}, "sites": [["Cs", "4c", 0, 0.1023, 0.25], ["La", "8f", 0, 0.3655, 0.0592], ["Cu", "4c", 0, 0.8306, 0.25], ["S", "4a", 0, 0, 0], ["S", "4c", 0, 0.415, 0.25], ["S", "8f", 0, 0.2575, 0.6124]], "relaxed_in": "r²SCAN+rVV10", "starting_structure": "a calculated one, made by putting other elements into a structure from the Materials Project or the Crystallography Open Database and relaxing it with the learned potential PET-OMat"}, "values": {"electron_mass_mₑ": 0.77, "electron_masses_by_direction_mₑ": {"along a": 0.42, "along b": 1.0, "along c": 2.0}, "electron_density_of_states_mass_mₑ": 0.92, "effective_density_of_conduction_states_at_300_K_per_cm3": 2.2e+19, "conduction_bottom_at": "zone-boundary point k = (0, 1, 0)", "distance_to_the_next_conduction_band_eV": 0.0, "hole_mass_mₑ": 3.1, "hole_masses_by_direction_mₑ": {"along a": 1.5, "along c": 4.0, "along b": 25}, "hole_density_of_states_mass_mₑ": 5.4, "effective_density_of_valence_states_at_300_K_per_cm3": 3.2e+20, "valence_top_at": "near k = (0, 1, 0.39)", "distance_to_the_next_valence_band_eV": 0.0}, "ground_state": {"method": "r²SCAN+rVV10", "program": "dft", "energy_above_hull_meV_per_atom": 0, "magnetic_order": "none"}, "run_times": {"this_property": ["r²SCAN+rVV10 single point with band energies, 5 runs (16 atoms, 24 k-points): from 11 s (bands at 40 k-points) to 39 s (bands at 320 k-points) on 16 vCPUs (AMD EPYC), summing to 2.0 min.", "r²SCAN+rVV10 single point with band energies (16 atoms, 24 k-points, bands at 1 k-point): 6 s on 4 vCPUs (AMD EPYC).", "BoltzTraP2, band interpolation and Boltzmann transport (16 atoms, 7 bands, 376 irreducible k-points): 6 s on 4 vCPUs (Intel Xeon).", "Together these used 33 vCPU-minutes."]}}